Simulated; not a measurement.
{"formula": "NaMg3Al6Si6O18(BO3)3(OH)4", "space_group": "R3m", "property": "lattice thermal conductivity", "of": {"temperature_K": 600}, "method": {"name": "the phonons' Boltzmann equation with three-phonon, four-phonon and isotope scattering, and wave-like tunnelling between branches, on forces from r²SCAN", "program": "The DFT code, phono3py 4.13 and FourPhonon 1.3, with our own scripts for the force constants", "known_error": "In our tests near 300 K, some in PBEsol, crystals that were too anharmonic for this method or had imaginary modes came out at 0.3 to 4 times the measured value."}, "notes": ["The crystal is taken as perfectly ordered, and any mixing of its elements on one kind of site, as in a solid solution, would usually lower the conductivity, and greatly if their masses differ widely.", "An element's sites are numbered in the order in which the structure lists them.", "Wavevectors q are in the reciprocal axes of the conventional cell. After ≡ comes the shortest equivalent one.", "The remaining notes are on the crystal's structure and ground state.", "The gap in r²SCAN is typically 20 to 30% too narrow, by our tests."], "caution": "Some of these results are doubtful; see the notes after them.", "structure": {"cell": {"a": 15.968, "c": 7.185}, "sites": [["Na", "3a", 0, 0, 0.0007], ["Mg", "9b", 0.0632, 0.9368, 0.6303], ["Al", "18c", 0.0352, 0.405, 0.3109], ["H", "3a", 0, 0, 0.3476], ["H", "9b", 0.1346, 0.8654, 0.8797], ["Si", "18c", 0.0018, 0.1923, 0.259], ["B", "9b", 0.2233, 0.7767, 0.47], ["O", "3a", 0, 0, 0.4801], ["O", "9b", 0.0925, 0.9075, 0.1688], ["O", "9b", 0.1351, 0.8649, 0.7453], ["O", "9b", 0.2405, 0.7595, 0.8562], ["O", "9b", 0.2716, 0.7284, 0.4459], ["O", "18c", 0.0093, 0.1984, 0.4809], ["O", "18c", 0.0483, 0.3811, 0.8422], ["O", "18c", 0.1228, 0.3952, 0.4809]], "relaxed_in": "r²SCAN", "starting_structure": "a calculated one from the Materials Cloud three-dimensional crystals database, as copied in the data set Massive Atomic Diversity"}, "values": {"conductivity_W_per_m_K": null}, "ground_state": {"method": "r²SCAN", "program": "dft", "energy_above_hull_meV_per_atom": 0, "magnetic_order": "none"}, "notes_on_the_results": {"notes": ["The conductivity isn't settled, since the calculation gives its phonons a mean width of 68.7% of their frequencies, counting none as over 100%, which is too wide for the method, whose limit is 8%. That width may be the method's error, since the crystal has stiff bonds, with phonons up to 3955 cm⁻¹, and where such bonds swing, as in a molecular ion, this method can overstate four-phonon scattering. Without four-phonon scattering, whose calculated rates are unsure once they are so high, the mean width would be 2.6%. The fitted force constants give no imaginary phonon.", "The solution itself came to 0.86 W/(m K), as a mean over directions. That and the figures below may be far off, and count as no values. In our tests, crystals that were too anharmonic mostly came out at 0.4 to 0.9 times their measured conductivities, but CuI at 4 times. The force constants were fitted to the forces in 48 randomly displaced supercells, with Born charges found by perturbation theory with r²SCAN.", "By direction, the solution came to 0.88 W/(m K) in the plane of a and b, and 0.82 along c.", "The heat capacity is 3.51 MJ/(m³ K). In displacements as large as classical thermal motion's, the cubic forces are 18% of the harmonic ones. The strongest bonds set that figure, which says little of a loosely held atom. Over all the modes, most of which carry little heat, the phonons' widths are on average 68.7% of their frequencies, and would be 2.6% without four-phonon scattering. Four-phonon collisions make 86% of the scattering of those that carry the heat.", "Half of the heat is carried by phonons below 93 cm⁻¹, and nine tenths below 955, in a spectrum that reaches 3955 and whose widest gap runs from 1420 to 3741. Half is carried by free paths of over 0.69 nm, in modes that hold 0.24% of the heat capacity. Half is carried by phonons that are faster than 4.3 km/s, and half by those that live longer than 0.23 ps. These medians follow whichever modes still carry the heat, so more scattering can raise them.", "By frequency, in steps of 200 cm⁻¹ from zero, the shares of the heat are 76, 7, 3, 4, 2 and 6%, with 2% above 1200. By branch, counted from the lowest at each wavevector, the first 6 carry 7, 46, 4, 0, 0 and 1%, and the other 156 together 42%.", "These are the 8 modes with the largest shares of the heat on this mesh of 135 wavevectors, each with its number of equivalent wavevectors, its frequency, speed and lifetime, and their joint share: branch 2 at q = (1/3, 0, 0), ×6, 47 cm⁻¹, 5.8 km/s, 1.1 ps, 26.7%; branch 7 at q = (1/3, 1/3, 0), ×6, 137 cm⁻¹, 7.1 km/s, 0.28 ps, 8.0%; branch 2 at q = (1/3, 1/3, 0), ×6, 76 cm⁻¹, 4.2 km/s, 0.37 ps, 3.7%; branch 2 at q = (0, 1/3, 1/5), ×6, 64 cm⁻¹, 5.0 km/s, 0.15 ps, 2.6%; branch 7 at q = (1/3, 1/3, 1/5), ×12, 142 cm⁻¹, 4.2 km/s, 0.13 ps, 2.5%; branch 2 at q = (1/3, 0, 2/5), ×6, 93 cm⁻¹, 3.5 km/s, 0.37 ps, 2.4%; branch 2 at q = (1/3, 0, 1/5), ×6, 66 cm⁻¹, 5.2 km/s, 0.12 ps, 2.3%; branch 1 at q = (0, 0, 1/5), ×2, 41 cm⁻¹, 4.3 km/s, 0.29 ps, 2.2%. The modes nearest Γ also stand for the longer waves that the mesh misses, so their shares, and those of the lowest frequencies, depend on the mesh. The four-phonon rates are sampled at random, so the lifetime and share of a mode that is scattered mostly that way can be far off.", "It would be the same with one isotope of each element, and the same by relaxation times. Tunnelling between modes gives 91% of it, or 0.78 W/(m K), which is left out of the shares of the heat above. In grains of 100 nm, whose walls scatter every phonon, it is 0.86 W/(m K), or 100% as much. That includes 0.78 W/(m K) of tunnelling, which was calculated again with the walls' scattering added to the modes' widths. Of the heat in those grains, tunnelling aside, half is carried below 93 cm⁻¹ and nine tenths below 957, and the lowest three branches carry 56%. With tunnelling, the conductivity within such a grain is 0.88 W/(m K) along a, 0.88 along b and 0.82 along c. Tunnelling isn't calculated again for the mean value with one isotope of each element, but is held at 0.78 W/(m K). No value is given without four-phonon scattering, since it came out over three times as high or unphysical, as can happen where a mode has almost no three-phonon decay on the mesh.", "By the fitted force constants, the lowest optical mode at Γ is 110 cm⁻¹, moving the atoms mostly perpendicular to c, with 73% of its kinetic energy on Na and 13% on O; and the lowest mode of the waves that double the cell, at q = (0, 1/2, 1) ≡ (1/2, 1/2, 0), is 73 cm⁻¹, with 47% of its kinetic energy on O (12% on O8 and 10% on O7), 16% on Al, 14% on Si and 12% on Na. A mode can be low because its atoms are heavy, so these shares needn't show which atom is held most loosely.", "At 600 K its phonons are strongly damped. Heat then also shifts their frequencies, which is left out, and can change the value by a third or more. The widths and the four-phonon share may be too high, and the conductivity too low, since the crystal has stiff bonds, with phonons up to 3955 cm⁻¹, and where such bonds swing, as in a molecular ion, this method can overstate four-phonon scattering. Hydrogen's zero-point motion is large, and its effect on the force constants is left out. In our test, r²SCAN gave LiH 1.5 times its measured conductivity, and NaH 3 times a pressed pellet's.", "A separate calculation of its harmonic spectrum, by frozen waves, found no imaginary mode at its own wavevectors."]}, "run_times": {"this_property": ["Drawing of randomly displaced supercells: 8 s on 4 vCPUs (Intel Xeon).", "r²SCAN single point, 52 runs: from 6 s (162 atoms, 2 k-points) to 72 s (270 atoms, 4 k-points) on 16 vCPUs, summing to 22 min.", "r²SCAN DFPT permittivity and Born charges with their ground state (54 atoms, 28 k-points, further k-points of its own for the field's response): 43 s on 16 vCPUs (Intel Xeon).", "phono3py and FourPhonon, phonon Boltzmann transport with three-phonon scattering and randomly sampled four-phonon processes, after a fit of force constants to given forces (54 atoms, 135 three-phonon q-points): 19 min on 16 vCPUs (AMD EPYC).", "Together these used 11 vCPU-hours."]}}